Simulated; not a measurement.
{"formula": "SrEuSi2N4", "space_group": "I-4", "property": "Mössbauer parameters", "of": {"nucleus": "151Eu"}, "method": {"name": "r²SCAN", "program": "dft", "known_error": "In our tests its isomer shifts missed 26 measured ones by 1.3 mm/s on average, of a range of 14."}, "notes": ["The parameters are for atoms at rest. Velocities are for the γ ray of 21.54 keV. The coupling is eQVzz, for the ground level's tabulated quadrupole moment Q of +903 mb (Stone, IAEA, INDC(NDS)-0833, 2021).", "The isomer shift is against EuF₃, from the density at the nucleus by a straight line that is fitted to the measured shifts of 26 sites. It spreads the shifts of Eu(II) about half as widely again as they are measured. For Eu(III) it has held only in oxides and a fluoride. Beside Cl and Br, r²SCAN left that ion partly divalent, and its shift 4 mm/s too low. We haven't compared this nucleus's calculated couplings with measured ones.", "Spin–orbit coupling is left out, which can move the gradients at and beside Eu. In our tests it moved some heavy elements' by next to nothing, and Bi's in Bi₂Se₃ by over half.", "The gradients are those of the magnetic state, whose order, uneven filling of the orbitals or slight distortion can give a site a gradient or an asymmetry that the structure's symmetry forbids.", "The remaining notes are on the crystal's structure and ground state.", "r²SCAN can make the volume of a compound of divalent Eu 5% too small.", "r²SCAN puts europium's filled 4f states too high, so the real gap may be much wider than r²SCAN's.", "r²SCAN can choose the wrong magnetic order, or give one to a crystal that really has none."], "values": {"sites": {"Eu": {"isomer_shift_mm_per_s": -11.1, "quadrupole_coupling_mm_per_s": 19.89, "Vzz_1e21_V_per_m2": 15.8, "asymmetry": 0, "Vzz_axis": "along c"}}}, "structure": {"cell": {"a": 5.404, "c": 7.137}, "sites": [["Sr", "2a", 0, 0, 0], ["Eu", "2c", 0, 0.5, 0.25], ["Si", "2b", 0, 0, 0.5], ["Si", "2d", 0, 0.5, 0.75], ["N", "8g", 0.1243, 0.2495, 0.6253]], "relaxed_in": "r²SCAN", "starting_structure": "a calculated one from the Open Quantum Materials Database"}, "ground_state": {"method": "r²SCAN", "program": "dft", "energy_above_hull_meV_per_atom": 59, "magnetic_order": "ferromagnetic"}, "notes_on_the_results": {"notes": ["No hyperfine field is given, since in our tests at Eu and Gd its contact part was 3 to 8 times the whole measured field."]}, "run_times": {"this_property": ["r²SCAN single point with electric field gradients (8 atoms, 8×8×8 k-mesh, spin-polarised): 75 s on 4 vCPUs (Intel Xeon)."]}}